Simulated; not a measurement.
{"material": "amorphous Zn₇₃Si₂₇ oxide", "nominal_atomic_percent": {"O": 55.95, "Si": 11.89, "Zn": 32.16}, "how_its_cells_were_made": "The learned potential PET-MAD-S 1.6 cooled 6 melts of about 101 atoms (starting temperature 3200 to 3700 K) at 69 to 82 K/ps, with its pressure corrected to DFT's, to 45% of their starting temperature, and then to 300 K in a few ps. VASP, in r²SCAN+rVV10 without spin, then relaxed each glass's atoms and volume at 0 K. Springs kept the hot anions from pairing. So fast a quench leaves more disorder than a real glass has, and the composition may really crystallise or unmix.", "cells": 6, "density": {"method": "The volume that VASP's r²SCAN+rVV10 gave after the learned potential's quench.", "known_error": "It was 4% from the measured density (root mean square) in 45 oxide glasses and dense films.", "g_per_cm3": 4.43}, "thermal_conductivity": {"method": "Calculated by the harmonic theory of Allen and Feldman, in r²SCAN+rVV10 without spin, by our plane-wave PAW DFT code. That relaxed each cell's atoms again at its volume, to 0.003 eV/Å, and found its force constants by perturbation theory, at 500 eV and Γ. They were interpolated to 4×4×4 wavevectors, with the long-ranged forces of the Born charges. A mode's diffusivity sums its couplings to the others by the heat flux, and we gave that sum's delta function a Gaussian's standard deviation of 1.1 meV, which is four spacings of the lower half of the modes. The modes have Bose–Einstein statistics, and the structure is frozen at every temperature. Anharmonicity, the long free paths of sound waves, any electrons' heat and a film's interfaces are left out.", "known_error": "It usually reads low, and it failed its check on films. For about 55 bulk oxide glasses at room temperature, it gave a median 0.8 of the measured value, and 0.65 to 1.1 for eight in ten. About a quarter of those were measured as diffusivities, which we multiplied by our own heat capacities. For 19 oxide and nitride films the median was 0.8 too, but that range was 0.5 to 1.6, and it predicted the changes between one laboratory's films no better than assuming none. In–Zn and In–Ga–Zn oxides read 0.45 to 0.75, and no oxide of Hf or Zr could be checked. Other temperatures are nearly unchecked, and the cold values can be much lower still, as Si₃N₄'s was at 100 K.", "numerical_tests": "In tests on three to fourteen oxide cells each, other k-points, a higher cutoff or HSE06 moved the value at 300 K by under 2%. Twice the atoms moved Al₂O₃'s by 2%, and SiO₂'s by −1 ± 8%. VASP's force constants, with our own sum, agreed within 3% in two cells.", "cautions": ["Some of these results are doubtful; see the notes after them."], "at_300_k_w_per_m_k": 0.67, "its_standard_error_over_the_cells": 0.01, "by_cell_at_300_k_w_per_m_k": {"1": 0.678, "2": 0.625, "3": 0.69, "4": 0.638, "5": 0.682, "6": 0.708}, "thermal_diffusivity_at_300_k_mm2_per_s": 0.277, "by_temperature_w_per_m_k": {"100 K": 0.417, "150 K": 0.524, "200 K": 0.592, "250 K": 0.638, "300 K": 0.67, "400 K": 0.712, "500 K": 0.736, "600 K": 0.751}, "notes_on_the_results": {"cautions": ["In cell 1, some interpolated modes away from Γ are imaginary, and are left out."]}}, "minimum_thermal_conductivity": {"method": "Cahill and Pohl's formula, for comparison, with the speeds of sound from Voigt's averages of VASP's r²SCAN+rVV10 elastic constants. For those a learned potential proposed how the ions follow a strain.", "known_error": "For about 75 oxides and nitrides, the value at 300 K was a median 1.0 times the measured one, and 0.7 to 1.6 for eight in ten. Such cells' Young's moduli average about a fifth under the measured ones, so the speeds are probably a tenth low.", "longitudinal_and_transverse_speeds_km_per_s": [5.11, 2.59], "at_300_k_w_per_m_k": 0.95, "at_high_temperature_w_per_m_k": 1.1}, "thermodynamics": {"method": "Our harmonic sums over the same r²SCAN+rVV10 modes of our DFT code, at constant volume.", "known_error": "They weren't checked against measurements. They leave out anharmonicity, expansion, the glass transition and the configurational entropy.", "heat_capacity_j_per_g_k": {"100 K": 0.251, "150 K": 0.356, "200 K": 0.436, "250 K": 0.498, "300 K": 0.546, "400 K": 0.611, "500 K": 0.651, "600 K": 0.676}, "vibrational_entropy_at_300_k_j_per_k_and_mole_of_atoms": 20.6, "zero_point_energy_mev_per_atom": 73.8}, "vibrations": {"method": "Our sums over the same harmonic r²SCAN+rVV10 modes and Allen–Feldman diffusivities of our DFT code, with the cells pooled. A participation ratio is 1 where all atoms share a mode's energy equally.", "known_error": "They weren't checked against measurements. In four cells of various glasses, VASP's wavenumbers agreed within about 5 cm⁻¹ (root mean square). So small a cell describes the lowest band poorly, and overstates a localised mode's participation ratio.", "columns": ["per cent of the modes", "their mean diffusivity in mm²/s", "per cent of the conductivity at 300 K", "their mean participation ratio at Γ", "per cent of the infrared intensity at Γ, by the Born charges of every cell"], "by_wavenumber_per_cm": {"0 to 100": [11.5, 0.499, 28.0, 0.28, 0.9], "100 to 200": [21.2, 0.372, 37.6, 0.36, 4.6], "200 to 300": [13.5, 0.236, 14.1, 0.37, 7.2], "300 to 400": [11.0, 0.152, 6.6, 0.31, 9.5], "400 to 500": [11.4, 0.159, 6.1, 0.25, 13.9], "500 to 600": [11.0, 0.162, 5.1, 0.21, 12.8], "600 to 700": [5.1, 0.068, 0.8, 0.09, 4.8], "700 to 800": [2.0, 0.024, 0.1, 0.07, 3.0], "800 to 900": [4.0, 0.055, 0.3, 0.07, 10.6], "900 to 1000": [5.7, 0.128, 0.8, 0.12, 19.9], "1000 to 1100": [2.9, 0.156, 0.4, 0.09, 9.7], "1100 to 1200": [0.7, 0.051, 0.0, 0.03, 3.1]}}, "dielectric_response": {"method": "Perturbation theory in r²SCAN+rVV10 by our DFT code, on a shifted 2×2×2 mesh, with the ions' part from the harmonic modes at Γ. One soft mode can dominate that part in a cell, so these are medians over every cell.", "known_error": "These weren't themselves checked against measurements. In 356 oxide cells both constants were a median 2% above those of a method in VASP, whose static constant erred by about 25% against measured oxides. That one was 1.6 to 1.8 times too high for five of nine films with much La or Zr, and only 0.4 to 0.6 of the four highest measured constants, those of Nb₂O₅, SrTa₂O₆, LaLuO₃ and a bismuth borate.", "electronic_dielectric_constant": 3.27, "static_dielectric_constant": 9.68, "mean_born_charges_e": {"O": -1.86, "Si": 3.17, "Zn": 2.07}}, "run_times": ["r²SCAN+rVV10 relaxation, perturbation theory with a field and Allen–Feldman sums in our DFT code, 6 runs (100 to 102 atoms): 394 to 652 s each on 16 vCPUs (AMD EPYC, Intel Xeon)."]}